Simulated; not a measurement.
{"formula": "SrCaSn3", "space_group": "Cmcm", "property": "plasma frequency and Fermi velocity", "method": {"name": "r²SCAN", "program": "The DFT code and BoltzTraP2 26.3.1", "known_error": "In our tests on 28 metals, its plasma frequencies missed the measured ones by 13% in the median and were mostly too high, most of all in the magnets Fe and FeSn, at 1.7 and 2.6 times the measured."}, "notes": ["BoltzTraP2 interpolated the bands from 296 irreducible k-points. The sums over the Fermi surface are at 300 K, without spin–orbit coupling. The plasma frequency is Drude's, unscreened. All electrons are taken to have one mean free path λ, which isn't calculated. Correlations that make electrons heavier are left out."], "values": {"plasma_frequency_eV": 3.04, "rms_fermi_velocity_1e5_m_per_s": 6.51, "resistivity_times_mean_free_path_1e-16_ohm_m2": 36.1, "lowest_plasma_frequency_eV": 1.88, "highest_plasma_frequency_eV": 3.48, "resistivity_times_mean_free_path_along_best_axis_1e-16_ohm_m2": 27.1, "resistivity_times_mean_free_path_along_worst_axis_1e-16_ohm_m2": 91.7}, "structure": {"cell": {"a": 4.771, "b": 30.542, "c": 4.458}, "sites": [["Sr", "4c", 0, 0.0799, 0.25], ["Ca", "4c", 0, 0.7956, 0.25], ["Sn", "4c", 0, 0.3715, 0.25], ["Sn", "4c", 0, 0.4712, 0.25], ["Sn", "4c", 0, 0.6895, 0.25]], "relaxed_in": "r²SCAN", "starting_structure": "a calculated one from the Alexandria database"}, "ground_state": {"method": "r²SCAN", "program": "dft", "energy_above_hull_meV_per_atom": 70, "magnetic_order": "none"}, "notes_on_the_results": {"notes": ["The plasma frequency is 3.48 eV along c, 3.47 along a and 1.88 along b, with a root mean square of 3.04. On their own k-mesh, these sums have 0.27 states per eV and atom at the Fermi level.", "The resistivity times λ is 27.1 × 10⁻¹⁶ Ω m² along c, 28.2 along a and 91.7 along b, with a harmonic mean of 36.1."]}, "run_times": {"this_property": ["r²SCAN single point with band energies, 5 runs (10 atoms, 140 k-points): from 9 s (bands at 56 k-points) to 60 s (bands at 320 k-points) on 16 vCPUs, summing to 2.4 min.", "BoltzTraP2, band interpolation and Boltzmann transport, 3 runs (10 atoms, 6 bands): from 3 s (56 irreducible k-points) to 4 s (296 irreducible k-points) on 4 vCPUs (AMD EPYC), summing to 11 s.", "Together these used 39 vCPU-minutes."]}}